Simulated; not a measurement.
{"formula": "C6H18I2N2", "space_group": "P2_1/c", "property": "orbital make-up of the electronic states", "method": {"name": "r²SCAN+rVV10, with Löwdin's projections of the states", "program": "our DFT code", "known_error": "In our tests on 61 crystals, our DFT code and VASP agreed within 0.05 eV on a centre and 1 point on a share nine times in ten, but another choice of orbitals often changes a share by 10 to 60% of itself, and typically moves a centre by 0.1 eV, or by 0.3 for an early metal's d and 0.7 for a metal's p."}, "notes": ["Our DFT code projects the states on free atoms' orbitals, made orthogonal by Löwdin's method, and our own script averages over energy, so counts and shares are approximate.", "A shell's centre is the mean energy of the middle 80% of its filled states, over all its element's atoms, and its marks are the means around their 10% and 90% points. Its count includes its share of the bonds, so a formally empty shell has one too.", "What a shell has below the lowest energy that is counted, as in the 2s bands of N, O and F, is left out, so its count can be short.", "Energies are from the valence-band top, and states are counted down to −12 eV. A shell may have gaps between its marks, so its centre is a mean and needn't be a level. Weight in a distant band can pull a mark far out, and the centre too.", "The shares of the highest filled and the lowest empty state are means over any states that are degenerate with them. Those within 0.3 eV can differ, since a flatter band nearby can outweigh that state.", "These states are calculated without spin–orbit coupling, which would split I 5p.", "The remaining notes are on the crystal's structure and ground state.", "In a crystal of molecules, the gap in r²SCAN+rVV10 was typically 35 to 45% narrower than by G₀W₀ in our tests.", "With spin–orbit coupling a gap in r²SCAN+rVV10 is usually too narrow, so it needn't be nearer the real one than the gap without."], "caution": "Some of these results are doubtful; see the notes after them.", "values": {"filled_shells": {"C 2p": {"electrons_per_atom": 3.0, "centre_eV": -4.82, "lower_mark_eV": -8.7, "upper_mark_eV": -2.5}, "H 1s": {"electrons_per_atom": 0.6, "centre_eV": -5.75, "lower_mark_eV": -10.0, "upper_mark_eV": -2.6}, "N 2p": {"electrons_per_atom": 3.9, "centre_eV": -8.14, "lower_mark_eV": -9.9, "upper_mark_eV": -5.1}, "I 5p": {"electrons_per_atom": 5.7, "centre_eV": -0.4, "lower_mark_eV": -0.8, "upper_mark_eV": -0.1}}, "shares_within_0.3_eV_of_the_valence_band_top_percent": {"I 5p": 95, "C 2p": 2, "N 2p": 1, "H 1s": 1, "the rest": 1}, "shares_within_0.3_eV_of_the_conduction_band_bottom_percent": {"H 1s": 44, "C 2p": 10, "I 5p": 1, "N 2p": 1, "the rest": 44}, "shares_of_the_highest_filled_state_percent": {"I 5p": 96, "N 2p": 2, "H 1s": 1, "C 2p": 1, "the rest": 1}, "shares_of_the_lowest_empty_state_percent": {"H 1s": 45, "C 2p": 11, "N 2p": 1, "the rest": 43}}, "structure": {"cell": {"a": 4.779, "b": 12.565, "c": 9.756, "beta": 90.5}, "sites": [["C", "4e", 0.0291, 0.0581, 0.3192], ["C", "4e", 0.0768, 0.0195, 0.0638], ["C", "4e", 0.1056, 0.5135, 0.3094], ["H", "4e", 0.1015, 0.5438, 0.0916], ["H", "4e", 0.1215, 0.7139, 0.2067], ["H", "4e", 0.1476, 0.1014, 0.0462], ["H", "4e", 0.1533, 0.2035, 0.4017], ["H", "4e", 0.1598, 0.0694, 0.7874], ["H", "4e", 0.2, 0.199, 0.2334], ["H", "4e", 0.2356, 0.0239, 0.3387], ["H", "4e", 0.2659, 0.5285, 0.5802], ["H", "4e", 0.3041, 0.5549, 0.3287], ["N", "4e", 0.0661, 0.1762, 0.311], ["I", "4e", 0.4448, 0.7035, 0.9165]], "relaxed_in": "r²SCAN+rVV10", "starting_structure": "a measured one from the Crystallography Open Database"}, "ground_state": {"method": "r²SCAN+rVV10", "program": "our DFT code", "energy_above_hull_meV_per_atom": 54, "magnetic_order": "none"}, "notes_on_the_results": {"notes": ["The rest of the states lies in shells that aren't named, such as most elements' outer s, or in no orbital, as between the atoms. At the conduction-band bottom it is so large that the named shells are a poor description."]}, "run_times": {"this_property": ["Our DFT code, r²SCAN+rVV10 single point with density of states (56 atoms, 54 k-points, 360-point k-mesh for the density of states): 2.4 min on 16 vCPUs (Intel Xeon)."]}}